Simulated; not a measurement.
{"formula": "Ba6Te5Se", "space_group": "C2/m", "property": "dielectric response", "method": {"name": "r²SCAN perturbation theory for the field, and r²SCAN+rVV10 finite displacements for the vibrations, at 0 K", "program": "dft", "known_error": "In our tests against measurements, in r²SCAN, electronic permittivities of main-group and closed-shell compounds were typically 4% too high (65 crystals), and static ones under 20 were 4% off (85, mostly measured at room temperature)."}, "notes": ["The indices and the reflectance, at normal incidence, hold well below the gap and above the vibrations, and the polarisability is by Clausius and Mossotti's relation. A single permittivity is a mean over directions, and the single index and the reflectance follow from the mean electronic permittivity. The principal indices are listed lowest first, and the birefringence is their spread.", "Tensors have x along a and y in the plane of a and b, and a Born tensor is that of the atom at its site's listed position, with a row for each direction of the field. An element's sites are numbered in the structure's order.", "The listed frequencies are harmonic, at Γ and transverse, with each degenerate set given once. Stability away from Γ wasn't calculated.", "The values leave out spin–orbit coupling.", "The remaining notes are on the crystal's structure and ground state.", "The gap in r²SCAN+rVV10 is typically 20 to 30% too narrow, by our tests.", "With spin–orbit coupling a gap in r²SCAN+rVV10 is usually too narrow, so it needn't be nearer the real one than the gap without."], "values": {"static_permittivity": 11.5, "electronic_permittivity": 5.3, "ionic_permittivity": 6.18, "refractive_index": 2.3, "principal_refractive_indices": [2.302, 2.302, 2.302], "birefringence": 0.001, "reflectance_below_the_gap": 0.155, "electronic_polarisability_Å3_per_formula_unit": 70.8, "static_permittivity_tensor": [[11.5, 0, 0], [0, 11.4, 0], [0, 0, 11.5]], "electronic_permittivity_tensor": [[5.3, 0, 0], [0, 5.3, 0], [0, 0, 5.3]], "born_charges_e": [{"site": "Ba1", "mean": 2.52, "tensor": [[2.5, 0, 0.03], [0, 2.56, 0], [0.03, 0, 2.52]]}, {"site": "Ba2", "mean": 2.53, "tensor": [[2.54, 0.04, -0.01], [0.03, 2.51, 0.03], [-0.01, 0.03, 2.53]]}, {"site": "Te1", "mean": -2.5, "tensor": [[-2.49, 0, -0.06], [0, -2.5, 0], [-0.06, 0, -2.51]]}, {"site": "Te2", "mean": -2.5, "tensor": [[-2.5, 0, 0.03], [0, -2.49, 0], [0.03, 0, -2.51]]}, {"site": "Te3", "mean": -2.5, "tensor": [[-2.51, 0, 0], [0, -2.52, 0], [0, 0, -2.48]]}, {"site": "Se", "mean": -2.66, "tensor": [[-2.65, 0, 0.01], [0, -2.64, 0], [0, 0, -2.67]]}], "infrared_active_frequencies_cm-1": [62, 64, 65, 68, 83, 85, 86, 88, 94, 95, 96, 101, 102, 106, 107, 108, 109, 110], "permittivity_that_each_adds": [0.02, 0.02, 0.03, 0.13, 0.42, 0.07, 0.32, 0.28, 0.18, 0.23, 0.75, 1.0, 1.06, 0.19, 0.74, 0.41, 0.24, 0.08], "other_optical_frequencies_cm-1": [57, 59, 60, 63, 71, 73, 86, 87, 90, 91, 102, 105, 110, 111, 119], "highest_polar_longitudinal_frequency_cm-1": 147}, "structure": {"cell": {"a": 8.513, "b": 14.741, "c": 8.51, "beta": 109.49}, "sites": [["Ba", "4i", 0.2583, 0, 0.745], ["Ba", "8j", 0.2434, 0.3381, 0.7448], ["Te", "2a", 0, 0, 0], ["Te", "4g", 0, 0.3308, 0], ["Te", "4h", 0, 0.1664, 0.5], ["Se", "2d", 0, 0.5, 0.5]], "relaxed_in": "r²SCAN+rVV10", "starting_structure": "a calculated one from the Alexandria database"}, "ground_state": {"method": "r²SCAN+rVV10", "program": "dft", "energy_above_hull_meV_per_atom": 9, "magnetic_order": "none"}, "notes_on_the_results": {"notes": ["Of the 6.18 that the ions add to the mean permittivity, 1.06 comes from the vibration at 102 cm⁻¹ (kinetic energy 65% Se, 23% Ba and 12% Te), 1.00 from that at 101 cm⁻¹ (58% Se and 36% Ba) and 0.75 from that at 96 cm⁻¹ (51% Te and 40% Ba). The lowest vibration that adds 0.1 or more is at 68 cm⁻¹ (74% Ba and 20% Te), and adds 0.13. The polar vibrations' mean frequency, weighted by what each adds and taken over inverse squares, is 97 cm⁻¹.", "The lowest optical vibration's kinetic energy is 55% Ba and 45% Te, and the highest one's 98% Ba.", "The structure's symmetry forbids piezoelectricity."]}, "run_times": {"this_property": ["r²SCAN+rVV10 finite-difference Γ-point phonons with their ground state (12 atoms, 36 k-points): 2.2 min on 16 vCPUs (AMD EPYC).", "r²SCAN DFPT permittivity and Born charges with their ground state (12 atoms, 36 k-points, further k-points of its own for the field's response): 55 s on 16 vCPUs (AMD EPYC).", "Together these used 50 vCPU-minutes."]}}